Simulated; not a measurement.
{"film": "amorphous In–Ga–Zn oxide (In:Ga:Zn = 1:4:1)", "defect": "one H in an oxygen vacancy", "method": "Plane-wave PAW DFT in VASP 6.6.1, with the potentials In_d, Ga_d_GW, Zn, O and H, at 450 eV, in a periodic amorphous cell of about 72 metal atoms, made self-consistent at the one k-point (¼, ¼, ¼). Each run begins with a rough one in PBEsol, which in a charged cell gives a BRMIX warning, as it starts from neutral atoms. Every run is a single point at a structure that r²SCAN relaxed in our DFT code, in a cell that a learned potential had quenched. A defect's structure is a minimum from a search about one site. It needn't be the lowest there, nor its charge the stable one. The cell has one defect for about 100 O, and a uniform background cancels any charge. Its O are matched to the perfect film's by the least movement, which also names any vacant site, and a distance from the defect is from the nearest of that site and its H. r²SCAN and LAK are meta-GGAs, and HSE06 is a screened hybrid. A shift is a core electron's binding energy, as XPS sees it, less its element's mean in the perfect cell. An initial-state shift has no hole, and is that of the depth of r²SCAN's 1s level, for the metals too. A shift with the hole comes from the cost in total energy of taking an electron from one atom's O 1s, In 3d, Ga 2p or Zn 2p shell and out of the cell, while the valence electrons relax, without spin, and the atoms and the other core electrons are held. That cost less the 1s level's depth is set against its mean over eight O, or two atoms of that metal, drawn at random from the perfect cell, and the difference is added to the initial-state shift. A defect's cell is aligned with the perfect one on the levels of the half of the atoms that lie furthest from the defect. The atoms described are any hydroxyl's O, the nearest metal to any H on metal and, where electrons are trapped, the nearby metal or pair of metals whose spheres gain most s electrons in r²SCAN. Beside an H, those must also match the metals that hold the electrons in our DFT code. If that leaves no O or no metal, the most changed one is added, which is that within 4 Å whose 1s level the defect moves most, up or down. In, Ga and Zn count as bonded to O within 2.65, 2.35 and 2.5 Å, and to H within 2.45, 2.2 and 2.25, and H to O within 1.3.", "film's_making": "The film is modelled by 8 cubic, periodic and stoichiometric cells of 174 atoms, with no surface and no hydrogen of their own. A learned potential cooled each from a melt, at 10 K/ps from 1,900 to 700 K, at no pressure. r²SCAN relaxed the cells to zero pressure, though a cube keeps a shear stress of about 1 GPa, and aged them: it put a vacancy (neutral, and +2) or a proton at each O, or a hydride beside each metal atom, relaxed, undid that and relaxed again, and kept any form that was over 0.04 eV lower with no O–O or metal–metal bond. A wider search can still find lower ones. A sputtered or ALD film isn't made so, and its structure may differ.", "known_errors": "An initial-state shift can have the wrong sign beside a defect: in our first 450 or so defects, r²SCAN's hole added 0.4 to 1.0 eV at a hydroxyl, and took 0.3 to 1.0 eV from a metal with trapped electrons, 0.2 ± 0.1 from a hydride's metal and 0.1 ± 0.2 from an O beside a vacancy. Beside a charged defect that was alone, with no free carriers, the shifts would be roughly 0.2 eV higher for each positive charge and lower for each negative one, which can be 100% of them, and that isn't added. The few drawn atoms leave the zero of the shifts with a hole unsure by about 0.04 eV, or 8% of a shift of 0.5 eV. In five defects' cells, a cutoff of 600 eV or four k-points moved r²SCAN's shifts by at most 0.01 eV, or 2% of their mean size. Between gases, such shifts were within about 5% of those of PySCF with all electrons, though each metal had only two or three gases. No larger cell was tried, and no second code has repeated a film.", "lab_check": "Against hydroxyls' measured O 1s shifts in eight crystalline hydroxides and oxyhydroxides, r²SCAN's were 14% (0.16 eV) off on average, mostly too small, which passes our bar of 25%. LAK's and HSE06's were 12% off. In amorphous InGaZnO₄, ZnGa₂O₄ and ZnAl₂O₄, seven separations of O 1s from a metal's line, less the same in that metal's own oxide, were 92% (0.23 eV) off in r²SCAN, which misses that bar, though the sources themselves scatter by 0.1 to 0.3 eV. The shifts of metal–metal bonds in GaSe and InSe had the right sign and were 33% too small, but are too few for a test. No shift at a vacancy or a hydride was checked.", "series": "XPS shifts: single H atoms in oxygen vacancies in amorphous In–Ga–Zn oxide (In:Ga:Zn = 1:4:1)", "cell": {"name": "cell 5, site 136", "atoms_with_no_defect": "In12 Ga48 Zn12 O102", "side_Å": 12.86, "film's_density_g/cm³": 5.53}, "charge": "−1", "hydrogen_is": "H on metal", "metals_about_the_vacant_site_in_the_perfect_film": "InGa2", "atoms_within_4_Å_of_the_defect_or_described_below,_by_their_numbers_in_this_cell,_xyz_in_Å": "the vacant site: -0.17 -1.00 -0.10; H 173: 0.00 0.00 0.00; Ga 41: -0.28 0.31 -1.47; In 11: -0.98 -1.21 1.41; Ga 27: 0.22 -2.85 -0.25; O 93: -0.05 1.87 1.69; O 106: 1.03 -0.60 2.23; O 123: -0.17 2.19 -1.26; O 105: -1.85 -0.60 -2.16; O 136: 2.39 1.21 -0.21; O 101: -2.72 -0.26 0.61; O 111: 0.95 -0.33 -2.67; O 152: 1.49 -3.09 -1.51; In 1: 2.11 1.23 2.02; Ga 28: -3.29 -0.98 -0.99; O 80: 0.94 -3.53 1.65; Ga 57: -0.15 3.29 0.42; O 112: -1.24 -4.04 -0.87; Ga 14: 1.75 -2.27 2.72; In 9: 2.00 2.62 -1.69; O 162: -2.21 -3.39 1.99; O 135: -1.18 -1.30 3.59; Zn 66: 2.11 -1.97 -3.08; Ga 54: 3.88 0.14 -0.10; O 147: 3.72 -1.62 -0.24", "about_this_form": ["A wider search in r²SCAN has since found a lower form at this site and charge.", "Its H is bonded as at charge +1, and metals nearby trap the two further electrons. Except in Ga-rich films with no In, such forms nearly always lie over their site's form at +1 in HSE06, even with the Fermi level at the conduction edge."], "atoms": [{"line": "O 1s of atom 80", "is": "the most changed O within 4 Å", "neighbours_(and_how_many_O_each_metal_has)": "Ga at 1.84 Å (4 O), Ga at 1.89 Å (4 O), Ga at 2.15 Å (3 O)", "from_the_defect_Å": 3.27, "in_the_perfect_film": "Ga at 1.87 Å (4 O), Ga at 1.91 Å (4 O), Ga at 1.93 Å (4 O)", "moved_from_there_Å": 0.55, "initial-state_shift_in_r²SCAN_eV": 0.2, "of_which_the_change_from_the_perfect_film_eV": -0.53, "shift_with_the_hole_eV": {"r²SCAN": 0.01, "LAK": 0.01, "HSE06": 0.01}}, {"line": "Ga 2p of atom 41", "is": "the nearest metal to an H on metal", "neighbours": "O at 1.83, 1.89 and 1.94 Å; H at 1.52 Å; nearest metal Ga at 3.11 Å", "from_the_defect_Å": 1.52, "in_the_perfect_film": "O at 1.81, 1.84, 1.88 and 1.90 Å; nearest metal Ga at 3.08 Å", "moved_from_there_Å": 0.17, "initial-state_shift_in_r²SCAN_eV": -0.13, "of_which_the_change_from_the_perfect_film_eV": -0.07, "shift_with_the_hole_eV": {"r²SCAN": -0.38, "LAK": -0.4, "HSE06": -0.42}}, {"line": "Ga 2p of atom 27", "is": "a metal with a share of the trapped electrons", "neighbours": "O at 1.79, 1.99 and 2.15 Å; nearest metal In at 2.63 Å", "from_the_defect_Å": 1.9, "in_the_perfect_film": "O at 1.78, 1.84, 1.91 and 1.93 Å; nearest metal Ga at 3.15 Å", "moved_from_there_Å": 0.17, "s_electrons_gained_in_r²SCAN": 0.16, "initial-state_shift_in_r²SCAN_eV": 0.07, "of_which_the_change_from_the_perfect_film_eV": 0.09, "shift_with_the_hole_eV": {"r²SCAN": -0.56, "LAK": -0.6, "HSE06": -0.58}}, {"line": "In 3d of atom 11", "is": "a metal with a share of the trapped electrons", "neighbours": "O at 2.14, 2.19, 2.25 and 2.58 Å; H at 2.10 Å; nearest metal Ga at 2.63 Å", "from_the_defect_Å": 1.72, "in_the_perfect_film": "O at 2.12, 2.12, 2.13, 2.13 and 2.18 Å; nearest metal Ga at 3.13 Å", "moved_from_there_Å": 1.02, "s_electrons_gained_in_r²SCAN": 0.12, "initial-state_shift_in_r²SCAN_eV": 0.27, "of_which_the_change_from_the_perfect_film_eV": 0.22, "shift_with_the_hole_eV": {"r²SCAN": -0.31, "LAK": -0.33, "HSE06": -0.33}}], "other_atoms_within_4_Å": {"columns": "the atom (and its neighbours), its distance from the defect in Å, its initial-state shift in r²SCAN, and the change in that from the perfect film, in eV", "rows": ["O 93 (InGa2) 2.52 -0.07 -0.46", "O 106 (In2GaZn) 2.52 -0.22 -0.06", "O 123 (InGa2Zn) 2.53 0.02 -0.32", "O 105 (Ga3) 2.69 0.47 0.12", "O 136 (In2Ga) 2.69 -0.31 -0.18", "O 101 (In2Ga) 2.75 0.02 0.07", "O 111 (Ga2Zn) 2.85 -0.58 0.02", "O 152 (GaZn2) 3.01 -0.71 -0.03", "In 1 (6 O, was 5 O) 3.17 0.41 -0.12", "Ga 28 (4 O) 3.25 0.33 0.17", "Ga 57 (5 O) 3.32 0.48 -0.13", "O 112 (InGa2Zn) 3.32 0.35 -0.06", "Ga 14 (4 O) 3.64 0.01 -0.24", "In 9 (5 O) 3.70 0.05 -0.17", "O 162 (In2GaZn, was InGaZn) 3.78 -0.24 0.21", "O 135 (InGa2Zn, was InGa2) 3.83 -0.06 0.29", "Zn 66 (5 O) 3.87 -0.39 0.02", "Ga 54 (4 O) 3.88 -0.24 -0.13", "O 147 (Ga2Zn) 3.94 -0.36 -0.21"]}, "initial-state_shifts_in_r²SCAN_of_the_cell's_101_O": {"mean_change_from_the_perfect_film_of_the_13_within_4_Å_eV": -0.09, "greatest_eV": {"here": 1.15, "at_the_same_sites_in_the_perfect_film": 1.21}, "number_over_+0.8_eV": {"here": 3, "at_the_same_sites_in_the_perfect_film": 3}}, "rough_addition_to_the_shifts_beside_the_defect_if_it_were_alone,_with_no_background_or_free_carriers,_as_a_point_charge_in_the_film's_calculated_static_permittivity_eV": -0.22, "mean_seconds_for_one_hole_on_16_vCPUs,_with_the_last_two_starting_from_r²SCAN's_orbitals": {"the start in PBEsol": 336, "r²SCAN": 494, "LAK": 475, "HSE06": 3250}, "run_times": ["r²SCAN ground state, with core levels and field gradients, in VASP, 2 runs (174 atoms): 490 to 789 s each on 16 vCPUs (AMD EPYC, Intel Xeon).", "single points with a core hole in r²SCAN, then LAK, then HSE06, in VASP, 4 runs (174 atoms): 3,598 to 5,900 s each on 16 vCPUs (AMD EPYC, Intel Xeon).", "LAK ground state, with core levels and field gradients, in VASP (174 atoms): 791 s on 16 vCPUs (Intel Xeon).", "HSE06 ground state, with core levels and field gradients, in VASP (174 atoms): 4,040 s on 16 vCPUs (AMD EPYC)."]}